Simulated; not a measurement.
{"series": "H going under Rh(100)", "what_changes": "the coverage", "about": "These values are gathered from the members' own records, and the series may have further members that aren't given here. A pair of members is compared in the methods that have both. The methods disagree on it if two put it in opposite orders, each by more than any stated margin, and it's otherwise too close to tell if one is within that margin. Signs are counted likewise. A percentage is null where the mean size is within the margin. Agreement between methods doesn't show that they're right.", "quantities": [{"quantity": "the shallow state's energy over that on the face, in eV", "methods_and_checks": ["Plane-wave PAW DFT in VASP 6.6.1, with its usual datasets at 450 eV. rev-vdW-DF2 made the structures, from the proposals of the learned potential PET-MAD. RPBE, BEEF-vdW and r²SCAN+rVV10 are single points on those, with all lengths scaled to each one's own lattice. The face is an ideal one, in a small cell with no other defect, and energies are electronic unless they say otherwise. The shallow zone is the first 2 to 3 Å under the face, and the deep one the next as many. The values are for one atom going under, while any others stay on the face. Our check against measurements, mostly quoted ones, had only lone atoms in pure metals, with no halogen and only two on a lattice site. It added the interstitials' zero-point energies. For the deepest H's energy against the enthalpy of solution in the bulk, in 14 cases (H), rev-vdW-DF2 was off by a mean 0.11 eV (24% of their mean size), and by 21% in the changes between them, which met our mark. The first figure is 42% in RPBE, 52% in BEEF-vdW and 23% in r²SCAN+rVV10. For the face's state against the deepest, beside the enthalpy of segregation, in 15 cases (C, S, Si and H), rev-vdW-DF2 was off by a mean 0.29 eV (23% of their mean size), and by 56% in the changes between them, which missed our mark. The first figure is 25% in RPBE, 25% in BEEF-vdW and 30% in r²SCAN+rVV10. Those on a lattice site were off by 0.70 eV (50%) and 0.75 eV (79%), against measurements that we had marked beforehand as weak. For the barriers against measured ones, most of which are of diffusion in the bulk and were set beside the inner hop's, in 15 cases (C, H, N and O), rev-vdW-DF2 was off by a mean 0.24 eV (18% of their mean size), and by 34% in the changes between them, which missed our mark. The first figure is 17% in RPBE, 19% in BEEF-vdW and 19% in r²SCAN+rVV10."], "members": [{"member": "1.7 on each nm²", "rev-vdW-DF2": 0.9, "RPBE": 0.8, "BEEF-vdW": 0.79, "r²SCAN+rVV10": 0.95}, {"member": "10.4 on each nm²", "rev-vdW-DF2": 0.88, "RPBE": 0.78, "BEEF-vdW": 0.77, "r²SCAN+rVV10": 0.94}, {"member": "15.5 on each nm²", "rev-vdW-DF2": 0.65, "RPBE": 0.58, "BEEF-vdW": 0.53, "r²SCAN+rVV10": 0.68}], "agreement": {"margin": 0.05, "all methods": {"on_each_member's_sign": {"agree": 3, "disagree": 0}, "on_each_pair's_order": {"agree": 2, "disagree": 0, "too_close_to_tell": 1}}, "RPBE against rev-vdW-DF2": {"on_each_member's_sign": {"agree": 3, "disagree": 0}, "on_each_pair's_order": {"agree": 2, "disagree": 0, "too_close_to_tell": 1}, "mean_difference": -0.09, "mean_absolute_difference_as_percent_of_the_mean_size": 11.1, "mean_absolute_difference_in_changes_between_members_as_percent_of_their_mean_size": 12.0}, "BEEF-vdW against rev-vdW-DF2": {"on_each_member's_sign": {"agree": 3, "disagree": 0}, "on_each_pair's_order": {"agree": 2, "disagree": 0, "too_close_to_tell": 1}, "mean_difference": -0.113, "mean_absolute_difference_as_percent_of_the_mean_size": 14.0, "mean_absolute_difference_in_changes_between_members_as_percent_of_their_mean_size": 4.0}, "r²SCAN+rVV10 against rev-vdW-DF2": {"on_each_member's_sign": {"agree": 3, "disagree": 0}, "on_each_pair's_order": {"agree": 2, "disagree": 0, "too_close_to_tell": 1}, "mean_difference": 0.0467, "mean_absolute_difference_as_percent_of_the_mean_size": 5.8, "mean_absolute_difference_in_changes_between_members_as_percent_of_their_mean_size": 12.0}}}, {"quantity": "the deep state's energy over that on the face, in eV", "methods_and_checks": ["Plane-wave PAW DFT in VASP 6.6.1, with its usual datasets at 450 eV. rev-vdW-DF2 made the structures, from the proposals of the learned potential PET-MAD. RPBE, BEEF-vdW and r²SCAN+rVV10 are single points on those, with all lengths scaled to each one's own lattice. The face is an ideal one, in a small cell with no other defect, and energies are electronic unless they say otherwise. The shallow zone is the first 2 to 3 Å under the face, and the deep one the next as many. The values are for one atom going under, while any others stay on the face. Our check against measurements, mostly quoted ones, had only lone atoms in pure metals, with no halogen and only two on a lattice site. It added the interstitials' zero-point energies. For the deepest H's energy against the enthalpy of solution in the bulk, in 14 cases (H), rev-vdW-DF2 was off by a mean 0.11 eV (24% of their mean size), and by 21% in the changes between them, which met our mark. The first figure is 42% in RPBE, 52% in BEEF-vdW and 23% in r²SCAN+rVV10. For the face's state against the deepest, beside the enthalpy of segregation, in 15 cases (C, S, Si and H), rev-vdW-DF2 was off by a mean 0.29 eV (23% of their mean size), and by 56% in the changes between them, which missed our mark. The first figure is 25% in RPBE, 25% in BEEF-vdW and 30% in r²SCAN+rVV10. Those on a lattice site were off by 0.70 eV (50%) and 0.75 eV (79%), against measurements that we had marked beforehand as weak. For the barriers against measured ones, most of which are of diffusion in the bulk and were set beside the inner hop's, in 15 cases (C, H, N and O), rev-vdW-DF2 was off by a mean 0.24 eV (18% of their mean size), and by 34% in the changes between them, which missed our mark. The first figure is 17% in RPBE, 19% in BEEF-vdW and 19% in r²SCAN+rVV10."], "members": [{"member": "1.7 on each nm²", "rev-vdW-DF2": 0.82, "RPBE": 0.73, "BEEF-vdW": 0.75, "r²SCAN+rVV10": 0.88}, {"member": "10.4 on each nm²", "rev-vdW-DF2": 0.78, "RPBE": 0.69, "BEEF-vdW": 0.69, "r²SCAN+rVV10": 0.83}, {"member": "15.5 on each nm²", "rev-vdW-DF2": 0.57, "RPBE": 0.5, "BEEF-vdW": 0.46, "r²SCAN+rVV10": 0.59}], "agreement": {"margin": 0.05, "all methods": {"on_each_member's_sign": {"agree": 3, "disagree": 0}, "on_each_pair's_order": {"agree": 2, "disagree": 0, "too_close_to_tell": 1}}, "RPBE against rev-vdW-DF2": {"on_each_member's_sign": {"agree": 3, "disagree": 0}, "on_each_pair's_order": {"agree": 2, "disagree": 0, "too_close_to_tell": 1}, "mean_difference": -0.0833, "mean_absolute_difference_as_percent_of_the_mean_size": 11.5, "mean_absolute_difference_in_changes_between_members_as_percent_of_their_mean_size": 8.0}, "BEEF-vdW against rev-vdW-DF2": {"on_each_member's_sign": {"agree": 3, "disagree": 0}, "on_each_pair's_order": {"agree": 2, "disagree": 0, "too_close_to_tell": 1}, "mean_difference": -0.09, "mean_absolute_difference_as_percent_of_the_mean_size": 12.4, "mean_absolute_difference_in_changes_between_members_as_percent_of_their_mean_size": 16.0}, "r²SCAN+rVV10 against rev-vdW-DF2": {"on_each_member's_sign": {"agree": 3, "disagree": 0}, "on_each_pair's_order": {"agree": 2, "disagree": 0, "too_close_to_tell": 1}, "mean_difference": 0.0433, "mean_absolute_difference_as_percent_of_the_mean_size": 6.0, "mean_absolute_difference_in_changes_between_members_as_percent_of_their_mean_size": 16.0}}}, {"quantity": "the barrier from the face to the shallow state, in eV", "methods_and_checks": ["Plane-wave PAW DFT in VASP 6.6.1, with its usual datasets at 450 eV. rev-vdW-DF2 made the structures, from the proposals of the learned potential PET-MAD. RPBE, BEEF-vdW and r²SCAN+rVV10 are single points on those, with all lengths scaled to each one's own lattice. The face is an ideal one, in a small cell with no other defect, and energies are electronic unless they say otherwise. The shallow zone is the first 2 to 3 Å under the face, and the deep one the next as many. The values are for one atom going under, while any others stay on the face. Our check against measurements, mostly quoted ones, had only lone atoms in pure metals, with no halogen and only two on a lattice site. It added the interstitials' zero-point energies. For the deepest H's energy against the enthalpy of solution in the bulk, in 14 cases (H), rev-vdW-DF2 was off by a mean 0.11 eV (24% of their mean size), and by 21% in the changes between them, which met our mark. The first figure is 42% in RPBE, 52% in BEEF-vdW and 23% in r²SCAN+rVV10. For the face's state against the deepest, beside the enthalpy of segregation, in 15 cases (C, S, Si and H), rev-vdW-DF2 was off by a mean 0.29 eV (23% of their mean size), and by 56% in the changes between them, which missed our mark. The first figure is 25% in RPBE, 25% in BEEF-vdW and 30% in r²SCAN+rVV10. Those on a lattice site were off by 0.70 eV (50%) and 0.75 eV (79%), against measurements that we had marked beforehand as weak. For the barriers against measured ones, most of which are of diffusion in the bulk and were set beside the inner hop's, in 15 cases (C, H, N and O), rev-vdW-DF2 was off by a mean 0.24 eV (18% of their mean size), and by 34% in the changes between them, which missed our mark. The first figure is 17% in RPBE, 19% in BEEF-vdW and 19% in r²SCAN+rVV10."], "members": [{"member": "1.7 on each nm²", "rev-vdW-DF2": 1.19, "RPBE": 1.07, "BEEF-vdW": 1.06, "r²SCAN+rVV10": 1.24}, {"member": "10.4 on each nm²", "rev-vdW-DF2": 1.1, "RPBE": 0.97, "BEEF-vdW": 0.93, "r²SCAN+rVV10": 1.13}, {"member": "15.5 on each nm²", "rev-vdW-DF2": 0.89, "RPBE": 0.79, "BEEF-vdW": 0.74, "r²SCAN+rVV10": 0.91}], "agreement": {"margin": 0.05, "all methods": {"on_each_member's_sign": {"agree": 3, "disagree": 0}, "on_each_pair's_order": {"agree": 3, "disagree": 0}}, "RPBE against rev-vdW-DF2": {"on_each_member's_sign": {"agree": 3, "disagree": 0}, "on_each_pair's_order": {"agree": 3, "disagree": 0}, "mean_difference": -0.117, "mean_absolute_difference_as_percent_of_the_mean_size": 11.0, "mean_absolute_difference_in_changes_between_members_as_percent_of_their_mean_size": 10.0}, "BEEF-vdW against rev-vdW-DF2": {"on_each_member's_sign": {"agree": 3, "disagree": 0}, "on_each_pair's_order": {"agree": 3, "disagree": 0}, "mean_difference": -0.15, "mean_absolute_difference_as_percent_of_the_mean_size": 14.2, "mean_absolute_difference_in_changes_between_members_as_percent_of_their_mean_size": 13.3}, "r²SCAN+rVV10 against rev-vdW-DF2": {"on_each_member's_sign": {"agree": 3, "disagree": 0}, "on_each_pair's_order": {"agree": 3, "disagree": 0}, "mean_difference": 0.0333, "mean_absolute_difference_as_percent_of_the_mean_size": 3.1, "mean_absolute_difference_in_changes_between_members_as_percent_of_their_mean_size": 10.0}}}, {"quantity": "the barrier from the shallow state to the deep state, in eV", "methods_and_checks": ["Plane-wave PAW DFT in VASP 6.6.1, with its usual datasets at 450 eV. rev-vdW-DF2 made the structures, from the proposals of the learned potential PET-MAD. RPBE, BEEF-vdW and r²SCAN+rVV10 are single points on those, with all lengths scaled to each one's own lattice. The face is an ideal one, in a small cell with no other defect, and energies are electronic unless they say otherwise. The shallow zone is the first 2 to 3 Å under the face, and the deep one the next as many. The values are for one atom going under, while any others stay on the face. Our check against measurements, mostly quoted ones, had only lone atoms in pure metals, with no halogen and only two on a lattice site. It added the interstitials' zero-point energies. For the deepest H's energy against the enthalpy of solution in the bulk, in 14 cases (H), rev-vdW-DF2 was off by a mean 0.11 eV (24% of their mean size), and by 21% in the changes between them, which met our mark. The first figure is 42% in RPBE, 52% in BEEF-vdW and 23% in r²SCAN+rVV10. For the face's state against the deepest, beside the enthalpy of segregation, in 15 cases (C, S, Si and H), rev-vdW-DF2 was off by a mean 0.29 eV (23% of their mean size), and by 56% in the changes between them, which missed our mark. The first figure is 25% in RPBE, 25% in BEEF-vdW and 30% in r²SCAN+rVV10. Those on a lattice site were off by 0.70 eV (50%) and 0.75 eV (79%), against measurements that we had marked beforehand as weak. For the barriers against measured ones, most of which are of diffusion in the bulk and were set beside the inner hop's, in 15 cases (C, H, N and O), rev-vdW-DF2 was off by a mean 0.24 eV (18% of their mean size), and by 34% in the changes between them, which missed our mark. The first figure is 17% in RPBE, 19% in BEEF-vdW and 19% in r²SCAN+rVV10."], "members": [{"member": "1.7 on each nm²", "rev-vdW-DF2": 0.38, "RPBE": 0.36, "BEEF-vdW": 0.36, "r²SCAN+rVV10": 0.38}, {"member": "10.4 on each nm²", "rev-vdW-DF2": 0.35, "RPBE": 0.33, "BEEF-vdW": 0.32, "r²SCAN+rVV10": 0.34}, {"member": "15.5 on each nm²", "rev-vdW-DF2": 0.38, "RPBE": 0.35, "BEEF-vdW": 0.35, "r²SCAN+rVV10": 0.37}], "agreement": {"margin": 0.05, "all methods": {"on_each_member's_sign": {"agree": 3, "disagree": 0}, "on_each_pair's_order": {"agree": 0, "disagree": 0, "too_close_to_tell": 3}}, "RPBE against rev-vdW-DF2": {"on_each_member's_sign": {"agree": 3, "disagree": 0}, "on_each_pair's_order": {"agree": 0, "disagree": 0, "too_close_to_tell": 3}, "mean_difference": -0.0233, "mean_absolute_difference_as_percent_of_the_mean_size": 6.3, "mean_absolute_difference_in_changes_between_members_as_percent_of_their_mean_size": null}, "BEEF-vdW against rev-vdW-DF2": {"on_each_member's_sign": {"agree": 3, "disagree": 0}, "on_each_pair's_order": {"agree": 0, "disagree": 0, "too_close_to_tell": 3}, "mean_difference": -0.0267, "mean_absolute_difference_as_percent_of_the_mean_size": 7.2, "mean_absolute_difference_in_changes_between_members_as_percent_of_their_mean_size": null}, "r²SCAN+rVV10 against rev-vdW-DF2": {"on_each_member's_sign": {"agree": 3, "disagree": 0}, "on_each_pair's_order": {"agree": 0, "disagree": 0, "too_close_to_tell": 3}, "mean_difference": -0.00667, "mean_absolute_difference_as_percent_of_the_mean_size": 1.8, "mean_absolute_difference_in_changes_between_members_as_percent_of_their_mean_size": null}}}]}